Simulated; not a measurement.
{"formula": "LaYIn", "space_group": "P6_3/mmc", "property": "magnetic ground state among collinear orders", "method": {"name": "r²SCAN", "program": "dft", "known_error": "On metals with no moment on V to Ni or in an f shell in our tests, it told rightly whether a magnet has a net moment or is an antiferromagnet in 4 of 7, gave moments to 7 of 18 that have no magnetic order, and made weak magnets' moments several times too large. Its competing phases and elements may have used any of our builds. Put on one zero, their energies agreed within 0.13 meV per atom in nine of ten, but about one magnetic run in fifty ended in another state."}, "notes": ["The moments are spins alone, and a site's is that within a sphere whose radius is about 0.4 of its atom's shortest bond.", "The polarisation is averaged over about 0.1 eV."], "caution": "Some of these results are doubtful; see the notes after them.", "structure": {"cell": {"a": 5.533, "c": 6.944}, "sites": [["La", "2a", 0, 0, 0], ["Y", "2c", "1/3", "2/3", 0.25], ["In", "2d", "1/3", "2/3", 0.75]], "relaxed_in": "r²SCAN", "starting_structure": "a calculated one from the Alexandria database"}, "values": {"magnetic_order": "ferromagnetic", "kind_of_order_is_decided_in_this_method": true, "net_moment_μB_per_formula_unit": 1.0, "magnetisation_T": 0.13, "site_moments_μB": {"La": 0.37, "Y": 0.2, "In": -0.07}, "spin_polarisation_at_fermi_level_percent": 51, "list_of_orders": [{"order": "parallel spins", "energy_meV_per_magnetic_atom": 0}, {"order": "spins opposed in 2/3 of the La–La pairs at 5.53 Å (0.2 μB on La and 0.1 μB on Y)", "energy_meV_per_magnetic_atom": 10.5}, {"order": "no moments", "energy_meV_per_magnetic_atom": 12.2}]}, "ground_state": {"method": "r²SCAN", "program": "dft", "energy_above_hull_meV_per_atom": 26}, "notes_on_the_results": {"notes": ["By their coarse meshes of k-points, the list's energies can be several meV off.", "DFT often gives a metal weak moments that the real one lacks, so this one's may not be real.", "This is the lowest state found from nine collinear starts. The list's distances and energies, per La or Y atom, are from rougher runs with fewer k-points, on the structure relaxed from parallel spins. With the two compared states relaxed and with the full k-points, the best other state lies 8.3 meV per La or Y atom higher."]}}